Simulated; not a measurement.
{"material": "amorphous Nb₀.₆Dy₀.₄O₂.₁ on 4H-SiC", "family": "amorphous insulators on GaN and silicon carbide", "design": {"channel": "4H-SiC", "host": "Nb", "guest": "Dy", "share": 0.4, "nitrogen": 0}, "what": "one cell of amorphous Nb₀.₆Dy₀.₄O₂.₁", "formula": "Dy13Nb19O67", "method": "Quenched from the melt with the learned potential PET-MAD, which also gave the vibrations, and relaxed with its cell in r²SCAN (our DFT code). The gap with vibrations is from one snapshot, so its difference from the gap at rest is noisy. A gap is at Γ. It passes over one filled level for every 20 anions, and up to as many empty ones that are spread over fewer than ten atoms. The number of empty levels that are passed over is 1 in r²SCAN, 1 in HSE06, and in dielectric-dependent PBE0 1 at rest and 0 in the snapshot. So those four gaps may not all end on the same level. With no empty level passed over in each, and the same filled ones, the gaps would be 3.64, 4.67, 5.32 and 5.05 eV. Our DFT code is version 0.2.0, and VASP is version 6.6.1, in our patched build r10. PET-MAD gives forces in two ways, as the gradient of its energy and by a quicker direct prediction, which needn't agree with it. This cell was quenched with the gradient, and the glasses in the method's own check against measurements with the direct forces. The optical permittivity is from r²SCAN in VASP.", "check_against_measurements": {"summary": "Barriers for holes were compared with 18 photoemission values from three groups, mostly of simple oxides on GaN. A change of insulator within one group's values was 0.63 eV off, against 1.03 eV for predicting no change, but among the metal oxides alone it was hardly better than predicting no change. Barriers for electrons failed the same check (1.6 eV off, no better than no change), and oxynitrides, the interface's own dipole and the other properties are unchecked.", "properties": {"barrier for holes": {"bar": "missed, with an error in a change of 0.63 eV, where 0.5 was allowed and predicting no change gives 1.03", "least_change_taken_as_resolved": "0.65 eV"}}, "failed": {"barrier for electrons": "an error in a change of 1.63 eV, against a bar of 0.50 and 1.60 for predicting no change"}}, "known_limit": "Against 12 measured cases on GaN and SiC, ten of this method's conduction edges were within about 0.8 eV, as often high as low. MgO's was about 3 eV too low, and that of an oxide of Al and Ti 1.5 eV too high. So a change in the barrier for electrons between insulators was no better than predicting none. Where our DFT code holds a lanthanide's 4f shell in the core, it uses pslibrary's PAW files with an added f projector. That projector was set by agreement with VASP, so a repeat in VASP isn't wholly independent.", "caveats": ["The learned potential treated Dy as Y. DFT has Dy with its 4f shell in the core, so the edges leave out any 4f levels.", "By our own rule, a cell is partly crystallised if its cations' strongest Bragg peak is over half a perfect crystal's. Glassy ones have 0.15 to 0.4 of it, and some lie between.", "The hybrid's gaps of these glasses can miss those of real films by about 2 eV either way. Silica's is 9.9 eV against a measured 8.9 (Afanas'ev and Stesmans, 2000), and MgO's barriers on GaN are 2.3 eV for holes and 0.1 for electrons, against a measured 1.2 and 2.8 (Supardan and colleagues, 2019)."], "quench_ps": 13.8, "partly_crystallised": false, "density_g_cm3": 5.85, "optical_permittivity_zz": 4.226, "gap_ev": {"r2scan": 3.883, "hse06": 4.907, "dielectric_dependent_pbe0": 5.554, "dielectric_dependent_pbe0_with_vibrations": 5.054}, "cations": {"Dy": {"anions_around": 7.154, "median_bond_angstrom": 2.338}, "Nb": {"anions_around": 5.579, "median_bond_angstrom": 1.947}}, "largest_force_left_ev_angstrom": 0.051, "structure_from_learned_potential": {"lattice_angstrom": [[11.271, 0.0, 0.0], [0.0, 11.271, 0.0], [0.0, 0.0, 11.271]], "sites_fractional": [["Dy", 0.0874, 0.9894, 0.116], ["Dy", 0.4167, 0.3052, 0.7075], ["Dy", 0.9608, 0.721, 0.9557], ["Nb", 0.2527, 0.5316, 0.6215], ["Nb", 0.1723, 0.7201, 0.2059], ["O", 0.0714, 0.3124, 0.3876], ["O", 0.3056, 0.811, 0.2767], ["Dy", 0.4725, 0.3485, 0.4092], ["O", 0.5351, 0.0108, 0.2551], ["O", 0.4587, 0.9896, 0.7075], ["O", 0.1365, 0.0906, 0.4079], ["O", 0.7665, 0.6476, 0.5107], ["O", 0.2003, 0.8279, 0.0598], ["Dy", 0.575, 0.605, 0.5483], ["O", 0.6704, 0.3125, 0.0274], ["O", 0.1649, 0.0534, 0.9526], ["O", 0.9063, 0.3911, 0.0061], ["O", 0.6446, 0.6471, 0.2515], ["Nb", 0.1546, 0.214, 0.2825], ["O", 0.1262, 0.5097, 0.5128], ["O", 0.02, 0.7025, 0.1353], ["O", 0.5889, 0.6019, 0.9733], ["Dy", 0.8634, 0.7921, 0.3909], ["O", 0.5072, 0.7862, 0.1122], ["Nb", 0.3055, 0.4731, 0.1556], ["O", 0.6444, 0.9842, 0.9101], ["Nb", 0.0777, 0.3458, 0.554], ["Nb", 0.4882, 0.5836, 0.824], ["O", 0.8841, 0.4134, 0.5124], ["O", 0.233, 0.3138, 0.5909], ["O", 0.6495, 0.4448, 0.4401], ["O", 0.8131, 0.6029, 0.0616], ["O", 0.5295, 0.1878, 0.8418], ["O", 0.329, 0.2296, 0.3335], ["O", 0.9834, 0.0262, 0.7283], ["Nb", 0.6736, 0.6899, 0.1008], ["Nb", 0.3673, 0.7962, 0.024], ["O", 0.3895, 0.9425, 0.9484], ["O", 0.3484, 0.4902, 0.7721], ["O", 0.8414, 0.3957, 0.2588], ["Nb", 0.7844, 0.9477, 0.001], ["O", 0.3054, 0.6391, 0.1084], ["O", 0.1899, 0.3466, 0.1713], ["O", 0.6796, 0.8668, 0.6896], ["Nb", 0.2834, 0.0358, 0.8484], ["Nb", 0.4304, 0.1349, 0.2214], ["Nb", 0.6198, 0.0055, 0.7475], ["O", 0.476, 0.6895, 0.7], ["Nb", 0.9103, 0.1822, 0.7904], ["O", 0.6843, 0.8808, 0.3856], ["O", 0.8965, 0.5623, 0.8263], ["Dy", 0.9783, 0.5106, 0.164], ["O", 0.4006, 0.4008, 0.0371], ["O", 0.2174, 0.9271, 0.7373], ["O", 0.4713, 0.7389, 0.4764], ["O", 0.7841, 0.7974, 0.9079], ["O", 0.4017, 0.4787, 0.2793], ["Nb", 0.2178, 0.9467, 0.3826], ["Nb", 0.7298, 0.0244, 0.3077], ["O", 0.1032, 0.4532, 0.723], ["O", 0.7398, 0.1134, 0.6937], ["O", 0.1583, 0.5598, 0.2512], ["O", 0.7384, 0.8445, 0.1348], ["O", 0.5456, 0.2689, 0.574], ["O", 0.9256, 0.8345, 0.569], ["Dy", 0.7397, 0.266, 0.5699], ["Nb", 0.8078, 0.4955, 0.3961], ["Nb", 0.0515, 0.8914, 0.6675], ["O", 0.8147, 0.3222, 0.7747], ["O", 0.3723, 0.9585, 0.4392], ["O", 0.0346, 0.2652, 0.8583], ["O", 0.09, 0.5348, 0.9743], ["O", 0.7338, 0.1537, 0.407], ["O", 0.3796, 0.6973, 0.8983], ["O", 0.7498, 0.0711, 0.1386], ["O", 0.8822, 0.9722, 0.3129], ["O", 0.9479, 0.9131, 0.0111], ["O", 0.5412, 0.4088, 0.8452], ["Nb", 0.0146, 0.4423, 0.8657], ["Dy", 0.3683, 0.84, 0.6084], ["Dy", 0.5022, 0.8236, 0.3157], ["O", 0.9059, 0.6126, 0.3232], ["O", 0.2431, 0.6872, 0.6404], ["O", 0.9715, 0.2345, 0.6236], ["O", 0.0266, 0.1682, 0.1802], ["O", 0.851, 0.1143, 0.936], ["O", 0.0082, 0.7743, 0.7733], ["O", 0.2513, 0.0571, 0.2183], ["Dy", 0.8408, 0.2438, 0.1145], ["Dy", 0.7351, 0.4665, 0.9015], ["O", 0.2968, 0.1854, 0.7938], ["Dy", 0.808, 0.7186, 0.702], ["O", 0.4256, 0.1614, 0.0576], ["Nb", 0.5187, 0.282, 0.9736], ["O", 0.401, 0.4857, 0.5452], ["O", 0.164, 0.8765, 0.5252], ["O", 0.5395, 0.25, 0.2521], ["O", 0.0922, 0.8565, 0.2876], ["O", 0.6568, 0.5762, 0.7429]]}, "structure_after_r2scan": {"lattice_angstrom": [[10.706, 0.238, -0.011], [0.238, 11.349, -0.62], [-0.011, -0.62, 11.602]], "sites_fractional": [["Dy", 0.0745, 0.0019, 0.135], ["Dy", 0.4219, 0.272, 0.6937], ["Dy", 0.9702, 0.716, 0.9693], ["Nb", 0.2752, 0.5733, 0.6061], ["Nb", 0.155, 0.7238, 0.2195], ["O", 0.0947, 0.3049, 0.4036], ["O", 0.2836, 0.851, 0.2576], ["Dy", 0.4858, 0.3588, 0.4005], ["O", 0.5382, 0.0133, 0.2584], ["O", 0.4738, 0.0283, 0.6755], ["O", 0.1281, 0.0691, 0.3366], ["O", 0.7842, 0.6415, 0.5251], ["O", 0.1638, 0.8126, 0.0648], ["Dy", 0.5782, 0.6279, 0.5466], ["O", 0.6471, 0.3312, 0.0226], ["O", 0.1311, 0.0659, 0.9687], ["O", 0.8973, 0.3832, 0.0073], ["O", 0.6278, 0.6688, 0.2379], ["Nb", 0.1573, 0.234, 0.2629], ["O", 0.1418, 0.4936, 0.5494], ["O", 0.9932, 0.7142, 0.1628], ["O", 0.5786, 0.607, 0.9617], ["Dy", 0.8843, 0.785, 0.4061], ["O", 0.4893, 0.7963, 0.1116], ["Nb", 0.2994, 0.477, 0.1449], ["O", 0.6377, 0.982, 0.8958], ["Nb", 0.0897, 0.3197, 0.5759], ["Nb", 0.4834, 0.5781, 0.8091], ["O", 0.8844, 0.3947, 0.5205], ["O", 0.2461, 0.2565, 0.5924], ["O", 0.6486, 0.4738, 0.4197], ["O", 0.8095, 0.6033, 0.0611], ["O", 0.5713, 0.1905, 0.8174], ["O", 0.3401, 0.2356, 0.3285], ["O", 0.994, 0.0096, 0.7501], ["Nb", 0.6621, 0.6989, 0.094], ["Nb", 0.3424, 0.7881, 0.0287], ["O", 0.3652, 0.9363, 0.973], ["O", 0.3437, 0.4834, 0.7258], ["O", 0.8443, 0.3953, 0.2605], ["Nb", 0.7738, 0.9487, 0.9969], ["O", 0.3076, 0.6451, 0.124], ["O", 0.172, 0.3601, 0.1679], ["O", 0.668, 0.8494, 0.6841], ["Nb", 0.2744, 0.0519, 0.8931], ["Nb", 0.4445, 0.1395, 0.2087], ["Nb", 0.6321, 0.0086, 0.7373], ["O", 0.4352, 0.68, 0.688], ["Nb", 0.9148, 0.1637, 0.8018], ["O", 0.6994, 0.8815, 0.3761], ["O", 0.8948, 0.5531, 0.8397], ["Dy", 0.9667, 0.5099, 0.1636], ["O", 0.3741, 0.3956, 0.0121], ["O", 0.2392, 0.9418, 0.7669], ["O", 0.4752, 0.7611, 0.4749], ["O", 0.7814, 0.7881, 0.9091], ["O", 0.4113, 0.4611, 0.2523], ["Nb", 0.2056, 0.9462, 0.4012], ["Nb", 0.7497, 0.0089, 0.2943], ["O", 0.0855, 0.4134, 0.732], ["O", 0.7633, 0.0922, 0.6807], ["O", 0.1556, 0.5669, 0.2511], ["O", 0.7232, 0.8561, 0.1252], ["O", 0.5601, 0.2905, 0.5629], ["O", 0.9387, 0.8204, 0.5894], ["Dy", 0.765, 0.2464, 0.5737], ["Nb", 0.8214, 0.489, 0.4111], ["Nb", 0.0711, 0.8653, 0.6869], ["O", 0.8223, 0.3128, 0.7788], ["O", 0.3698, 0.9664, 0.4434], ["O", 0.0455, 0.2488, 0.8637], ["O", 0.0897, 0.5283, 0.9891], ["O", 0.7585, 0.1378, 0.4022], ["O", 0.3566, 0.6848, 0.8975], ["O", 0.7542, 0.0706, 0.1379], ["O", 0.9106, 0.9458, 0.2851], ["O", 0.9445, 0.9166, 0.0114], ["O", 0.5251, 0.4103, 0.8317], ["Nb", 0.0109, 0.4257, 0.8767], ["Dy", 0.3703, 0.8697, 0.611], ["Dy", 0.4996, 0.8358, 0.3165], ["O", 0.9119, 0.6021, 0.3374], ["O", 0.2088, 0.7334, 0.6224], ["O", 0.9807, 0.2085, 0.6203], ["O", 0.0081, 0.1871, 0.1798], ["O", 0.8377, 0.1156, 0.9344], ["O", 0.017, 0.7617, 0.7915], ["O", 0.2611, 0.1059, 0.1644], ["Dy", 0.8115, 0.2529, 0.1165], ["Dy", 0.7267, 0.4586, 0.9033], ["O", 0.3326, 0.1977, 0.8534], ["Dy", 0.8186, 0.7099, 0.7176], ["O", 0.4678, 0.1523, 0.0447], ["Nb", 0.5022, 0.2728, 0.9512], ["O", 0.3985, 0.5242, 0.4968], ["O", 0.1637, 0.9384, 0.5568], ["O", 0.5641, 0.2487, 0.2457], ["O", 0.098, 0.8015, 0.3681], ["O", 0.6464, 0.582, 0.7381]]}, "run_times": ["r²SCAN and HSE06 on the channel's crystal in our DFT code (8 atoms): 8 s on 16 vCPUs (Intel Xeon).", "melt and quench of the insulator on the channel with PET-MAD, 10 runs (273 atoms): 925 to 1,387 s each on 16 vCPUs (AMD EPYC, Intel Xeon).", "r²SCAN relaxation of the stack in our DFT code, 10 runs (369 atoms): 254 to 592 s each on 16 vCPUs (Intel Xeon).", "melt, quench and vibrations of the glass with PET-MAD, on its energy's gradient, 6 runs (99 atoms): 3,919 to 4,119 s each on 4 vCPUs (AMD EPYC).", "r²SCAN relaxation of the glass in our DFT code, 6 runs (99 atoms): 216 to 819 s each on 16 vCPUs (AMD EPYC, Intel Xeon).", "levels of the glass in our DFT code, once with HSE06 and twice with dielectric-dependent PBE0, 6 runs (99 atoms): 260 to 465 s each on 16 vCPUs (AMD EPYC, Intel Xeon)."]}